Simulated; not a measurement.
{"step": "Ir(MeCp)(cod)* + O* → Ir(cyclo[C(CH2)CHCHCHCH])(cod)* + OH*", "covered_by": "O*, 12 in the cell, or 7.4 a nm²", "abbreviations": {"MeCp": "methylcyclopentadienyl, C6H7", "cod": "1,5-cyclooctadiene, C8H12"}, "face": "Ir(111)", "about": "Part of a network of reactions for the thermal atomic layer deposition of Ir on itself. The slab was cut from the crystal at rev-vdW-DF2's lattice (a = 3.859 Å), and is 11.1 Å thick, with its lowest 67% of atoms held. In rev-vdW-DF2's tests of this slab with Cl, CO and an adatom, a finer k-mesh than the energies' moved an energy of adsorption by up to 0.02 eV (1.0%), a wider cell (where the site was the same) by 0.05 eV (2.3%), and more held layers by 0.06 eV (2.9%), where the percentages are of those energies' mean size.", "method": "Plane-wave PAW DFT in our DFT code. rev-vdW-DF2 made the structures and vibrations, from starts that learned potentials proposed, and r²SCAN+rVV10, optB88-vdW and RPBE are single points on those structures. optB88-vdW is close kin to rev-vdW-DF2, so their agreement shows little. RPBE has no dispersion, so it binds large fragments too weakly, to the slab and to each other. A star marks what is adsorbed. Energies are electronic, with no zero-point energy unless they say so. PET-MAD ran with D3 dispersion. The slab is Ir150, with its lowest 100 atoms held, in a cell of 1.61 nm² by 32.5 Å, with a dipole correction. Its k-mesh is 2×2 shifted for structures and 3×3 shifted for energies, which are extrapolated from a Gaussian smearing of 0.2 eV. Each energy had a search for lower electronic states. rev-vdW-DF2's also tested for a magnet, and the other methods have spin only where it found one. In a bond or a structure the slab's atoms are marked (s) and the layer's (l), and z is from the slab's highest atom under the layer alone. Atoms count as bonded within 1.22 times the sum of their covalent radii plus 0.1 Å, and hollows of different stacking aren't told apart. Wavenumbers are with the slab held still, so by the reduced mass the stretch of a bond to one of its atoms is too low, by up to about half where that atom is much the lighter. The layer is held still too, so the stretch of a heavy atom's bond to one of its light atoms can be several times too low. The layer's copies are spectators, and whatever the equation names is added to them. Every structure has that same count, which stay whole on the slab but are arranged anew, and its energy is taken against the layer alone, as its own search arranged it, which needn't be the lowest way. What is added can squeeze the spectators into the rest of a small cell, which can cost more than on a wide face at this coverage. Only a metal atom that is added, bare or in a complex, may bond to spectators, and not if one of its ligands is their like. Any other bond to one counts as another species, and so as another step. Whether such a layer would form, or last at a process's temperature, isn't tested here. Each reactant and product is at its lowest found, in a cell of its own with the whole layer. But Ir(MeCp)(cod)* was sought by landing the free molecule, so a lower form may lie behind a barrier. A path may pass through such a form, and the values still count from the given one.", "the_layer_alone_in_rev-vdW-DF2": {"copies_by_their_bonds": {"O to 3 Ir": 12}}, "search": "The learned potential PET-MAD began 18 scans and 40 guesses with the bonds half made, tried tops in 96 further arrangements of the spectators, and refined the lowest. DFT tried 3 of its lowest paths, and a lower one may exist. Moves between sites, of the spectators too, are taken to be faster than the step.", "known_errors": ["Against 15 barriers of small molecules on Ru, Rh, Ir and NiAl, derived from measurements (three are those of functionals that match molecular beams, one of them RPBE), the mean absolute error was 0.41 eV (46% of the mean size) in rev-vdW-DF2, 0.50 (55%) in r²SCAN+rVV10, 0.35 (39%) in optB88-vdW and 0.16 (18%) in RPBE. On average rev-vdW-DF2 put the 7 from the gas 0.56 eV (77%) too low, the 5 splittings on the surface 0.29 eV (31%) too low and the 3 recombinations 0.28 eV (22%) too high. In rev-vdW-DF2, 29 differences between them of over 0.2 eV (0.87 on average) were 58% off, and 86% had the right sign. So rev-vdW-DF2 missed our pass mark (0.2 eV and 25%, with differences under 50% off and 85% right in sign). RPBE met it. Trends between faces are barely tested. No measured case had a halogen, a precursor or a large ligand, or was on Mo or a silicide.", "In all 26 whole reactions that were checked against tabulated enthalpies (of metal halides, carbonyls and RuO₄), all four methods put the way from the gaseous precursor to the film too far uphill, by a mean 1.6 to 1.9 eV a molecule (47% to 57% of the mean size). Their spread doesn't show this error, and how it's shared among the steps is unknown.", "That check is of clean faces. Among spectators only two values were checked, water's binding among O on Ru and CO's barrier to burning among O on Rh (with 0.44 of a layer, against the measured 0.5), and the mean absolute error was 0.18 eV (20% of the mean size) in rev-vdW-DF2, 0.33 (37%) in r²SCAN+rVV10, 0.18 (21%) in optB88-vdW and 0.27 (30%) in RPBE. These are too few for a pass.", "A lower arrangement may exist. A fragment that is no step's reactant has seldom had such a start.", "Of 161 random states and tops on covered faces, a search twice as long from another seed found one lower by over 0.1 eV for 29 (18%), by 1.12 eV at most, and only a higher one for 25. It found one for 1 of the 2 that had none.", "In 14 random cases with no spin in the narrower cells, VASP's r²SCAN+rVV10 gave the saddles' heights over their two ends within 0.008 eV of this program's on average (1.0% of their mean size), and 0.04 eV at worst."], "outcome": "The top is a saddle that was converged on DFT's forces, with a negative curvature along its mode. DFT relaxations from its two sides gave the structures before and after it. Those could stop at 0.05 eV/Å, so either may be a shelf and no true minimum.", "top_above_the_reactants_eV": {"covered": {"rev-vdW-DF2": 1.06, "r²SCAN+rVV10": 1.23, "optB88-vdW": 1.05, "RPBE": 0.87, "range": "0.36 eV, 34% of their mean size (0.18 eV without RPBE)"}, "clean": {"rev-vdW-DF2": 1.14, "r²SCAN+rVV10": 1.12, "optB88-vdW": 1.22, "RPBE": 1.45}}, "rise_of_the_top_from_the_clean_face_eV": {"rev-vdW-DF2": 0.64, "r²SCAN+rVV10": 0.95, "optB88-vdW": 0.4, "RPBE": -0.09, "range": "1.04 eV, 200% of their mean size (0.55 eV without RPBE)", "signs": "differ, but only by RPBE's"}, "rates": {"about": "By transition-state theory, at kT/h over the highest in free energy of the top and the two sides, with no tunnelling, diffusion or count of equivalent paths. Where two fragments meet, a constant is per site, and is to be multiplied by both coverages. The adsorbate's atoms vibrate harmonically on a rigid slab, with imaginary modes and those under 50 cm⁻¹ raised to that, which understates the entropy of what is loosely bound. They leave out the layer's own vibrations and the entropy of its arrangements. The products apart have no energy here, so no rise to them is counted.", "°C": [200, 300, 400], "forward": {"rev-vdW-DF2_zero_point_change_to_the_top_eV": -0.11, "rev-vdW-DF2_prefactor_over_the_top_at_300_°C_per_s": "4.3e+12", "log10_rate_constant_per_s": {"rev-vdW-DF2": [2.6, 4.3, 5.6], "r²SCAN+rVV10": [0.7, 2.8, 4.3], "optB88-vdW": [2.7, 4.4, 5.7], "RPBE": [4.6, 6.0, 7.0], "range": [3.9, 3.2, 2.7], "range_without_RPBE": [2.0, 1.6, 1.4]}}}, "in_rev-vdW-DF2": {"apart": {"Ir(MeCp)(cod)*": "no bond to the slab", "O*": "O to 3 Ir"}, "along_the_path": {"before": {"eV_against_the_top_on_the_structures_mesh": -0.33, "parting_C2–H5_Å": 1.1, "forming_H5–O35_Å": 2.33, "bonded": "O to 1 Ir"}, "top": {"eV_against_the_top_on_the_structures_mesh": 0.0, "parting_C2–H5_Å": 1.27, "forming_H5–O35_Å": 1.31, "bonded": "O to 1 Ir"}, "after": {"eV_against_the_top_on_the_structures_mesh": -0.7, "parting_C2–H5_Å": 2.71, "forming_H5–O35_Å": 0.98, "bonded": "O to 1 Ir"}}, "at_the_top": {"bonds_to_the_slab_Å": {"O35–Ir(s)": [1.86]}, "own_bonds_Å": {"C2–H5": 1.27, "Ir1–C6": 2.33, "C2–C6": 1.43, "Ir1–C7": 2.2, "C6–C7": 1.45, "Ir1–C9": 2.24, "C7–C9": 1.44, "Ir1–C11": 2.27, "C9–C11": 1.43, "Ir1–C13": 2.27, "C6–C13": 1.45, "C11–C13": 1.42, "Ir1–C15": 2.15, "Ir1–C17": 2.16, "C15–C17": 1.43, "C17–C19": 1.52, "C19–C22": 1.54, "Ir1–C25": 2.15, "C22–C25": 1.51, "Ir1–C27": 2.15, "C25–C27": 1.43, "C27–C29": 1.52, "C15–C32": 1.51, "C29–C32": 1.54}, "bader_charge_e": 0.11, "bader_charges_e": {"Ir1": 0.56, "C2": -0.09, "C6": -0.04, "C7": -0.12, "C9": -0.08, "C11": -0.07, "C13": -0.1, "C15": -0.08, "C17": -0.09, "C19": 0.05, "C22": 0.06, "C25": -0.08, "C27": -0.09, "C29": 0.05, "C32": 0.04, "O35": -0.74}, "work_function_eV": {"the_layer_alone": 6.26, "with_it": 4.31}, "wavenumbers_cm-1": "995i 21 30 35 40 50 61 84 125 140 163 170 176 194 246 252 289 296 307 349 355 386 389 470 483 487 500 507 559 577 614 648 680 688 773 800 803 805 812 818 825 839 857 870 876 882 902 913 959 962 963 981 989 998 1015 1021 1042 1045 1056 1078 1145 1159 1169 1197 1199 1216 1221 1224 1255 1277 1286 1288 1310 1313 1315 1345 1348 1359 1389 1399 1401 1415 1430 1437 1440 1464 1483 2904 2913 2938 2955 2957 2958 2961 2985 2993 3005 3021 3022 3036 3068 3123 3129 3141 3152", "to_the_nearest_spectators_Å": ["H14–O(l) 2.41", "H16–O(l) 2.49", "H33–O(l) 2.50"], "structure_Å": "Ir1 0.00 0.00 5.21; C2 -1.85 -2.04 3.32; H3 -1.68 -3.10 3.50; H4 -2.66 -1.85 2.60; H5 -0.89 -1.65 2.58; C6 -1.87 -1.19 4.47; C7 -1.46 -1.54 5.82; H8 -1.19 -2.54 6.16; C9 -1.66 -0.39 6.66; H10 -1.53 -0.36 7.74; C11 -2.07 0.70 5.83; H12 -2.28 1.71 6.16; C13 -2.14 0.23 4.49; H14 -2.41 0.81 3.61; C15 1.08 1.41 4.00; H16 0.40 1.86 3.27; C17 1.01 1.90 5.34; H18 0.27 2.68 5.54; C19 2.22 1.89 6.27; H20 2.19 2.79 6.91; H21 3.14 1.97 5.68; C22 2.25 0.64 7.17; H23 3.28 0.41 7.48; H24 1.68 0.84 8.09; C25 1.62 -0.57 6.50; H26 1.28 -1.34 7.19; C27 1.91 -0.98 5.16; H28 1.72 -2.04 4.93; C29 2.95 -0.31 4.28; H30 3.40 -1.06 3.62; H31 3.77 0.09 4.90; C32 2.33 0.80 3.41; H33 3.07 1.60 3.19; H34 2.04 0.36 2.44; O35 0.05 -1.08 1.86; Ir(s) 0.02 -1.05 -0.01; O(l) -2.70 0.43 1.24; O(l) 1.36 2.84 1.19; O(l) 4.09 2.82 1.25"}}, "notes": ["Ir(MeCp)(cod)* is bound differently on the clean face (C to 1 Ir), so the two faces' values are of unlike states.", "Some of the clean face's values are from a cell of another width."], "doubts": ["Some of these results are doubtful; see the notes after them."], "notes_on_the_results": {"doubts": ["Ir(MeCp)(cod)* has no bond to the surface, but a Bader charge of +0.51 e in rev-vdW-DF2. The energy of such a transfer of charge depends on the cell's area, and these functionals tend to overstate it."]}, "run_times": ["a search for a fragment's layers with the learned potential PET-MAD (179 atoms): 2,130 s on 16 vCPUs (AMD EPYC).", "anneals by molecular dynamics, and relaxations with a learned potential, and not DFT (162 atoms): 146 s on one shared H100.", "relaxations with a learned potential, and not DFT (162 atoms): 1 s on one shared H100.", "rev-vdW-DF2 relaxation of a slab in our DFT code, 4 runs (162 atoms): 179 to 242 s each on 16 vCPUs (AMD EPYC).", "a run of our DFT code that needed more memory, 3 runs (162 to 197 atoms): 199 to 405 s each on 16 vCPUs (AMD EPYC).", "rev-vdW-DF2 single point on a slab in our DFT code, with a search for lower electronic states, 3 runs (162 to 197 atoms): 723 to 1,525 s each on 32 vCPUs (AMD EPYC, Intel Xeon).", "a search for a fragment's poses with the learned potential PET-MAD (184 atoms): 1,918 s on 16 vCPUs (AMD EPYC).", "a search for a step's saddles with the learned potential PET-MAD, 2 runs (185 to 197 atoms): 4,656 to 4,941 s each on 16 vCPUs (AMD EPYC).", "a search for a fragment's poses among spectators with the learned potential PET-MAD (196 atoms): 1,057 s on 16 vCPUs (AMD EPYC).", "rev-vdW-DF2 search for a saddle and its ends in our DFT code, with the learned potential PET-MAD choosing the steps (197 atoms): 6,842 s on 16 vCPUs (AMD EPYC).", "r²SCAN+rVV10 single point on a slab in our DFT code, with a search for lower electronic states, 2 runs (162 to 197 atoms): 760 to 968 s each on 16 vCPUs (AMD EPYC).", "optB88-vdW single point on a slab in our DFT code, with a search for lower electronic states, 2 runs (162 to 197 atoms): 267 to 429 s each on 16 vCPUs (AMD EPYC).", "RPBE single point on a slab in our DFT code, with a search for lower electronic states, 2 runs (162 to 197 atoms): 201 to 259 s each on 16 vCPUs (AMD EPYC).", "rev-vdW-DF2 single point on a slab in our DFT code, with a search for lower electronic states (162 atoms): 91 s on 16 vCPUs (AMD EPYC).", "rev-vdW-DF2 force constants of an adsorbate by finite differences in our DFT code, 6 runs (197 atoms): 2,504 to 4,355 s each on 16 vCPUs (AMD EPYC, Intel Xeon)."]}